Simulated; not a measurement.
{"formula": "FeNi2Pd6", "space_group": "P-3", "property": "Bader charges", "method": {"name": "r²SCAN, with Bader's analysis of the density", "program": "our DFT code", "known_error": "In our tests on over 100 crystals, our DFT code's and VASP's mean charges of an element differed by 0.01 e in the median, and by about 0.3 e at most, in perchlorates, where our DFT code's match a calculation with all the electrons."}, "notes": ["A Bader charge is not an oxidation state: in a salt it's usually smaller, and in an alloy it also counts how the atoms share the space.", "Our own script averages the atoms' charges, and gives any maximum of the density on a bond between two like atoms of a non-metal or metalloid to those atoms.", "Electrons between the atoms, as in an electride, count as an atom's unless the density has a maximum there.", "The remaining notes are on the crystal's structure and ground state.", "r²SCAN puts the magnetic metals Cr, Fe and Co too low in energy beside many of their compounds, so one that has been made can seem unstable, most of all where that element is among its competing phases.", "r²SCAN can give a metal moments that are too large, or that the real one lacks, and can choose the wrong order."], "structure": {"cell": {"a": 7.287, "c": 2.73}, "sites": [["Fe", "1a", 0, 0, 0], ["Ni", "2d", "1/3", "2/3", 0.2199], ["Pd", "6g", 0.0418, 0.3565, 0.7414]], "relaxed_in": "r²SCAN", "starting_structure": "a calculated one from the Alexandria database"}, "values": {"mean_charges_e": {"Fe": 0.72, "Ni": 0.33, "Pd": -0.23}, "mean_basin_volumes_Å3": {"Fe": 11.1, "Ni": 10.9, "Pd": 15.5}}, "ground_state": {"method": "r²SCAN", "program": "our DFT code", "energy_above_hull_meV_per_atom": 69, "magnetic_order": "ferromagnetic"}, "notes_on_the_results": {"notes": ["The remaining notes are on the crystal's structure and ground state.", "The crystal lies 69 meV per atom above another structure of this formula, one from OQMD in space group Fmmm."]}, "run_times": {"this_property": ["Our DFT code, r²SCAN single point with Bader charges (9 atoms, 672 k-points, spin-polarised): 85 s on 16 vCPUs (Intel Xeon)."]}}